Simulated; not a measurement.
{"series": "On chlorinated monoclinic HfO₂(-111), with 9.2 Cl per nm², one Hf atom takes one I after another", "what_changes": "their number", "about": "These values are gathered from the members' own records, and the series may have further members that aren't given here. A pair of members is compared in the methods that have both. The methods disagree on it if two put it in opposite orders, each by more than any stated margin, and it's otherwise too close to tell if one is within that margin. Signs are counted likewise. A percentage is null where the mean size is within the margin. Agreement between methods doesn't show that they're right.", "quantities": [{"quantity": "the energy to take up the last ligand from its acid, in eV", "methods_and_checks": ["A model of a step in thermal atomic layer etching. Materials and reagents are varied systematically, so this pair needn't be a known or workable etch. Each value is the energy of its equation's right side less the left, so a large positive one is a very unfavourable step. What isn't in square brackets is a gas. Each gas is the one written molecule, though some would condense or form dimers, as those of Al and Ga do strongly. Plane-wave PAW DFT, with no zero-point terms. Learned potentials proposed the structures, r²SCAN+rVV10 converged them, and any other method is a single point on those. RPBE has no dispersion term, so can put a state that dispersion binds, as it does a large adsorbed molecule, far too high. This sort missed our check against the temperatures at which chlorosilanes and TiCl₄ begin to etch fluoride powders, which tests only an order. Over 17 cases, the energy of an atom's whole removal from one flat face in r²SCAN+rVV10 put 28 of 38 like pairs (74%) in the measured order, where the mark was 75% and chance gives 50%. Those cases rest on seven slabs, and no other ligand or sort of surface was tested. With two or more ligands on the atom, one search alone can miss a far lower form. "], "members": [{"member": "1", "note": "[surface] + HI → [Hf with 1 I] + HCl. It starts from a rebuilt surface, 0.76 eV below the prepared one in r²SCAN+rVV10, in which the Hf atom has already come out onto the surface, 3.2 Å from its site, and has 5 Cl and 1 O as neighbours. Some O and Cl have also changed sites. Its own record lists a doubt.", "r²SCAN+rVV10": 0.15, "HSE06-D3(BJ)": 0.02, "rev-vdW-DF2": 0.16, "RPBE": 0.22, "ωB97M-V": 0.14}, {"member": "2", "note": "[Hf with 1 I] + HI → [Hf with 2 I] + HCl. It starts from a rebuilt surface, 0.76 eV below the prepared one in r²SCAN+rVV10, in which the Hf atom has already come out onto the surface, 3.2 Å from its site, and has 5 Cl and 1 O as neighbours. Some O and Cl have also changed sites. Its own record lists a doubt.", "r²SCAN+rVV10": 0.21, "HSE06-D3(BJ)": 0.02, "rev-vdW-DF2": 0.22, "RPBE": 0.32, "ωB97M-V": 0.16}, {"member": "3", "note": "[Hf with 2 I] + HI → [Hf with 3 I] + HCl. It starts from a rebuilt surface, 0.76 eV below the prepared one in r²SCAN+rVV10, in which the Hf atom has already come out onto the surface, 3.2 Å from its site, and has 5 Cl and 1 O as neighbours. Some O and Cl have also changed sites. Its own record lists a doubt.", "r²SCAN+rVV10": 0.21, "HSE06-D3(BJ)": 0.07, "rev-vdW-DF2": 0.2, "ωB97M-V": 0.21}, {"member": "4", "note": "[Hf with 3 I] + HI → [Hf with 4 I] + HCl. It starts from a rebuilt surface, 0.76 eV below the prepared one in r²SCAN+rVV10, in which the Hf atom has already come out onto the surface, 3.2 Å from its site, and has 5 Cl and 1 O as neighbours. Some O and Cl have also changed sites. Its own record lists a doubt.", "HSE06-D3(BJ)": 0.15, "rev-vdW-DF2": 0.34, "ωB97M-V": 0.34}]}, {"quantity": "the energy for the atom to leave with its ligands, in eV", "methods_and_checks": ["A model of a step in thermal atomic layer etching. Materials and reagents are varied systematically, so this pair needn't be a known or workable etch. Each value is the energy of its equation's right side less the left, so a large positive one is a very unfavourable step. What isn't in square brackets is a gas. Each gas is the one written molecule, though some would condense or form dimers, as those of Al and Ga do strongly. Plane-wave PAW DFT, with no zero-point terms. Learned potentials proposed the structures, r²SCAN+rVV10 converged them, and any other method is a single point on those. RPBE has no dispersion term, so can put a state that dispersion binds, as it does a large adsorbed molecule, far too high. This sort missed our check against the temperatures at which chlorosilanes and TiCl₄ begin to etch fluoride powders, which tests only an order. Over 17 cases, the energy of an atom's whole removal from one flat face in r²SCAN+rVV10 put 28 of 38 like pairs (74%) in the measured order, where the mark was 75% and chance gives 50%. Those cases rest on seven slabs, and no other ligand or sort of surface was tested. With two or more ligands on the atom, one search alone can miss a far lower form. "], "members": [{"member": "1", "note": "[Hf with 1 I] → [vacancy] + HfCl₃I. It starts from a rebuilt surface, 0.76 eV below the prepared one in r²SCAN+rVV10, in which the Hf atom has already come out onto the surface, 3.2 Å from its site, and has 5 Cl and 1 O as neighbours. Some O and Cl have also changed sites. Around the vacancy, 1 of the surface's own O has changed site. That state's energy includes this, on which the methods can differ much. Its own record lists a doubt.", "r²SCAN+rVV10": 2.26, "HSE06-D3(BJ)": 2.59, "rev-vdW-DF2": 1.84, "RPBE": -0.05, "ωB97M-V": 2.52}, {"member": "2", "note": "[Hf with 2 I] → [vacancy] + HfCl₂I₂. It starts from a rebuilt surface, 0.76 eV below the prepared one in r²SCAN+rVV10, in which the Hf atom has already come out onto the surface, 3.2 Å from its site, and has 5 Cl and 1 O as neighbours. Some O and Cl have also changed sites. Around the vacancy, 1 of the surface's own O has changed site. That state's energy includes this, on which the methods can differ much. Its own record lists a doubt.", "r²SCAN+rVV10": 2.2, "HSE06-D3(BJ)": 2.66, "rev-vdW-DF2": 1.78, "ωB97M-V": 2.52}, {"member": "3", "note": "[Hf with 3 I] → [vacancy] + HfClI₃. It starts from a rebuilt surface, 0.76 eV below the prepared one in r²SCAN+rVV10, in which the Hf atom has already come out onto the surface, 3.2 Å from its site, and has 5 Cl and 1 O as neighbours. Some O and Cl have also changed sites. Around the vacancy, 1 of the surface's own O has changed site. That state's energy includes this, on which the methods can differ much. Its own record lists a doubt.", "r²SCAN+rVV10": 2.12, "HSE06-D3(BJ)": 2.67, "rev-vdW-DF2": 1.72, "ωB97M-V": 2.47}, {"member": "4", "note": "[Hf with 4 I] → [vacancy] + HfI₄. It starts from a rebuilt surface, 0.76 eV below the prepared one in r²SCAN+rVV10, in which the Hf atom has already come out onto the surface, 3.2 Å from its site, and has 5 Cl and 1 O as neighbours. Some O and Cl have also changed sites. Around the vacancy, 1 of the surface's own O has changed site. That state's energy includes this, on which the methods can differ much. Its own record lists a doubt.", "r²SCAN+rVV10": 1.9, "HSE06-D3(BJ)": 2.59, "rev-vdW-DF2": 1.52, "ωB97M-V": 2.28}]}, {"quantity": "the energy of the whole removal from this site, in eV", "methods_and_checks": ["A model of a step in thermal atomic layer etching. Materials and reagents are varied systematically, so this pair needn't be a known or workable etch. Each value is the energy of its equation's right side less the left, so a large positive one is a very unfavourable step. What isn't in square brackets is a gas. Each gas is the one written molecule, though some would condense or form dimers, as those of Al and Ga do strongly. Plane-wave PAW DFT, with no zero-point terms. Learned potentials proposed the structures, r²SCAN+rVV10 converged them, and any other method is a single point on those. RPBE has no dispersion term, so can put a state that dispersion binds, as it does a large adsorbed molecule, far too high. This sort missed our check against the temperatures at which chlorosilanes and TiCl₄ begin to etch fluoride powders, which tests only an order. Over 17 cases, the energy of an atom's whole removal from one flat face in r²SCAN+rVV10 put 28 of 38 like pairs (74%) in the measured order, where the mark was 75% and chance gives 50%. Those cases rest on seven slabs, and no other ligand or sort of surface was tested. With two or more ligands on the atom, one search alone can miss a far lower form. "], "members": [{"member": "1", "note": "[surface] + HI → [vacancy] + HfCl₃I + HCl. It starts from a rebuilt surface, 0.76 eV below the prepared one in r²SCAN+rVV10, in which the Hf atom has already come out onto the surface, 3.2 Å from its site, and has 5 Cl and 1 O as neighbours. Some O and Cl have also changed sites. Around the vacancy, 1 of the surface's own O has changed site. That state's energy includes this, on which the methods can differ much. Its own record lists a doubt.", "r²SCAN+rVV10": 2.41, "HSE06-D3(BJ)": 2.62, "rev-vdW-DF2": 2.0, "ωB97M-V": 2.67}, {"member": "2", "note": "[surface] + 2 HI → [vacancy] + HfCl₂I₂ + 2 HCl. It starts from a rebuilt surface, 0.76 eV below the prepared one in r²SCAN+rVV10, in which the Hf atom has already come out onto the surface, 3.2 Å from its site, and has 5 Cl and 1 O as neighbours. Some O and Cl have also changed sites. Around the vacancy, 1 of the surface's own O has changed site. That state's energy includes this, on which the methods can differ much. Its own record lists a doubt.", "r²SCAN+rVV10": 2.55, "HSE06-D3(BJ)": 2.7, "rev-vdW-DF2": 2.15, "ωB97M-V": 2.82}, {"member": "3", "note": "[surface] + 3 HI → [vacancy] + HfClI₃ + 3 HCl. It starts from a rebuilt surface, 0.76 eV below the prepared one in r²SCAN+rVV10, in which the Hf atom has already come out onto the surface, 3.2 Å from its site, and has 5 Cl and 1 O as neighbours. Some O and Cl have also changed sites. Around the vacancy, 1 of the surface's own O has changed site. That state's energy includes this, on which the methods can differ much. Its own record lists a doubt.", "r²SCAN+rVV10": 2.69, "HSE06-D3(BJ)": 2.78, "rev-vdW-DF2": 2.3, "ωB97M-V": 2.97}, {"member": "4", "note": "[surface] + 4 HI → [vacancy] + HfI₄ + 4 HCl. It starts from a rebuilt surface, 0.76 eV below the prepared one in r²SCAN+rVV10, in which the Hf atom has already come out onto the surface, 3.2 Å from its site, and has 5 Cl and 1 O as neighbours. Some O and Cl have also changed sites. Around the vacancy, 1 of the surface's own O has changed site. That state's energy includes this, on which the methods can differ much. Its own record lists a doubt.", "r²SCAN+rVV10": 2.82, "HSE06-D3(BJ)": 2.86, "rev-vdW-DF2": 2.44, "RPBE": 0.6, "ωB97M-V": 3.12}]}]}